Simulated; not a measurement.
{"title": "A matched pair for the selective deposition of Mo: Mo(C₆H₆)₂, with no inhibitor, on W(110) and on Si₃N₄", "precursor": "Mo(C₆H₆)₂ [bis(benzene)molybdenum]", "co-reactant": "H₂ [hydrogen]", "series": ["Selective deposition: each precursor, with no inhibitor, on two surfaces. The first is bare W(110), and the second is amorphous Si₃N₄ with 4.3 NH₂ and 4.3 NH per nm²"], "method": "Plane-wave PAW DFT, on periodic slabs. Learned potentials quenched any glass and proposed the poses and paths, and r²SCAN+rVV10 refined the lowest, so it gives the structures, bond lengths and charges. The other functionals' energies are single points on those structures, with hybrids only where the slab has a gap. A lower pose or path may exist, and only a few sorts of first reaction were searched.", "known_errors": "Such calculations failed our test of whether they predict a measured selectivity. A kinetic rule, which we fixed beforehand, turned their energies into a call of growth on one surface, on the other, or with no selectivity. It was right for 22 of 50 published cases (44%), where always saying “no selectivity” is right for 25. Of the 25 selective cases it got 6 and had 3 backwards, and it called 9 of the other 25 selective. Where all the functionals agreed it was right for 19 of 38. On 24 further cases it got 11, as does that same guess. This tests the slabs, the energies and that rule together, and says nothing of any one energy's accuracy. The simpler comparisons of rates that are given here weren't tested themselves, and neither they nor the methods' agreement should be read as a forecast of whether or where a film grows. Each surface is one small, ideal patch, which is taken to stay as it is. A rate is that of the most reactive site that was found, however scarce, so a face with few such sites can seem as reactive as one with many. Steps, grain boundaries, dirt, later reactions, the precursor's decomposition in the gas and the growth of nuclei are left out, so a ratio of first steps' rates isn't a film's selectivity. This method's transition states missed our check against measurements: r²SCAN+rVV10 put 18 of 19, mostly of small molecules on silicon and metals, lower against the gas than experiments do, and was off by 0.38 eV on average (76% of their mean size, or 3.7 decades in a rate at 250 °C), and rev-vdW-DF2 by 0.30 eV (59%). A second check judged r²SCAN+rVV10's mean errors by pass marks that we fixed beforehand. Its measurements are mostly of small molecules, and its desorptions mostly of weakly bound ones, near 200 K. The 55 free-energy barriers to desorption from metals were 22% off, mostly too high, which passes, but is no better than guessing one value for all (rev-vdW-DF2 was 30% off, mostly too low, and misses). Without Au and Ag r²SCAN+rVV10's error is 32%, which would miss. The 31 on bare oxides and graphite were 18% off, which passes (rev-vdW-DF2 was 29% off, and misses). The 20 prefactors of desorption were 1.5 decades off, mostly too high, which only just passes, but is no better than guessing one value for all. The 16 free-energy barriers to a first reaction on metals were 26% off, mostly too low, which misses (rev-vdW-DF2 was 26% off, mostly too low, and misses). The 14 free-energy barriers to a layer's decomposition on metals were 51% off, mostly too high, which misses, and is no better than guessing one value for all (rev-vdW-DF2 was 50% off, and misses). The worst was four times too high, in a perfect layer that left its fragments no free site, and 3 more layers gave no value. The 10 chances that a precursor reacts at a collision were 4.2 decades off, too high in 8, which misses, and is no better than guessing one value for all (rev-vdW-DF2 was 4.0 decades off, too high in 8, and misses). About half of those references are our estimates from the dose that saturates a face, whereas the calculation is for its best site. The 12 chances that H₂ or CH₄ reacts at a collision with a metal were 1.6 decades off, too high in 12, which passes (rev-vdW-DF2 was 1.0 decades off, too high in 10, and passes). The 43 full layers' densities were 27% off, which misses. On metals the outcome was right for 42 of 43 molecules that react on heating, and 18 of 27 that leave whole, which misses. Another 5 of its slowest cases hadn't ended. No rate was checked for a precursor of Mo, Ru or Hf, on a native oxide, or for any precursor on a layer. The Si₃N₄ slab isn't in its lowest form. The values here count from the slab as it was prepared, unless they say otherwise.", "definitions": "Energies are electronic ones, in eV, with no zero-point term. A binding energy, a top and a reaction energy count from the surface and the molecule apart, and are negative where they lie lower. A reaction's top is its highest saddle, or what stands in for one, and its products may lie higher still. Its barrier is that top above the whole molecule's bound state, as it's given. No barrier was searched between that state and the gas or a path's start, so the desorption barrier is taken as the binding's size. A reaction's values are those of the site where its path was followed, and its product may lie lower at another. A table of the fastest reaction's rates takes each method's own fastest at each temperature. A star marks what is bound to the surface, and ·H a molecule or ligand that has taken up a hydrogen.", "rates": {"about": "Rates are by transition-state theory, from each named method's energies on r²SCAN+rVV10's structures, with a value for each temperature. The spread is the range of the methods' logarithms. rev-vdW-DF2 and optB88-vdW are close kin, so their agreement shows little. Gases are ideal, with their translation, rigid rotation, symmetry number and spin. Calculated vibrations are r²SCAN+rVV10's harmonic ones, of the whole molecule and of the surface's light atoms that it engages. A small imaginary one counts as real, and any under 50 cm⁻¹ is raised to that. Estimated vibrations come from a rule of ours, which turns a gas's rigid motions into soft vibrations and is fitted to calculated ones, so their prefactors are only typical ones. On 919 calculated states, most of them outside that fit, it misses the free energy's thermal part by 12% on average (about 13-fold in a rate at 280 °C), and by far more with bulky ligands, so it's shifted to match a like calculated state where there is one. Where H₂ meets a precursor's fragment, the estimate for a top or an added product is instead the median of the like calculated ones, which misses those by 7% on average. Every site is taken to cover 0.2 nm², to match the calculated one, to ignore its neighbours and to trap each molecule that strikes it while it's empty. Desorption follows from that by detailed balance. “At once” marks a constant over kT/h, about 10¹³ s⁻¹, where this theory fails and no spread is given. A reaction's rate is how fast an unreacted site is converted for good, if that were its only reaction. A product can fall back until its by-product leaves, or until a further step uses it up, which is assumed to take a second. Only the time that a site spends unreacted is counted, so a rate can exceed that step's. An H atom that splits off an arriving molecule on a metal is assumed not to return. The rate includes the wait for a molecule, so it can't exceed the collisions, and methods that all reach that limit may still differ on the barrier. Tunnelling, other conformers and a weakly bound molecule's free gliding are left out, so the spread isn't the whole error. These are single steps on an ideal face, and not rates of growth.", "celsius": [150, 250, 350], "pressures_Pa": {"precursor": 10, "co-reactant": 100}}, "surfaces": {"W(110)": {"is": "bare W(110)", "work_function_eV": {"r²SCAN+rVV10": 4.99}}, "Si₃N₄": {"is": "amorphous Si₃N₄ with 4.3 NH₂ and 4.3 NH per nm²", "note": "This is one patch of 1.2 nm² of one glass, whose sites differ from each other and from other patches'. Its top has tetrahedra that share an edge, which may be unusually reactive.", "slab's_band_edges_from_the_vacuum_eV": {"r²SCAN+rVV10": {"highest_filled": -4.53, "lowest_empty": -0.76}, "HSE06-D3(BJ)": {"highest_filled": -5.15, "lowest_empty": -0.75}}}}, "precursor_on_the_clean_surfaces": {"W(110)": {"cell": "1.13 nm², 64 atoms before the gas, 3×3 k-points and 510 eV", "doubts": ["Some of these results are doubtful; see the notes after them."], "whole_molecule": {"held_by": "4 bonds between its Mo and the face's W and 14 bonds between its C and the face's W", "shortest_distances_Å": {"its Mo to the face's W": 2.55, "its C to the face's W": 2.08}, "its_most_stretched_bond": "Mo–C, by 82%", "bader_charge_of_the_bound_molecule_e": -2.24, "binding_energy_eV": {"r²SCAN+rVV10": -5.24, "rev-vdW-DF2": -4.55, "optB88-vdW": -4.1, "spread": "1.14 eV (22%)"}, "vibrations": "calculated", "desorption": {"log10_prefactor_per_second_at_250_C": 19.2, "log10_rate_constant_per_second": {"r²SCAN+rVV10": [-45.0, -32.7, -24.4], "rev-vdW-DF2": [-36.8, -26.0, -18.8], "optB88-vdW": [-31.5, -21.8, -15.2], "spread": [13.5, 10.9, 9.2]}}}, "fastest_reaction_by_r²SCAN+rVV10_at_250_C": {"equation": "Mo(C₆H₆)₂ → C₁₂H₁₁Mo* + H*, by C–H scission", "doubts": ["Its top is the highest structure on the lowest way through all that DFT's search calculated, and may be no true saddle.", "Some of these results are doubtful; see the notes after them."], "sort": "scission of one of its C–H bonds", "lengths_at_its_top_Å": {"C–H, parting": 1.74}, "bader_charge_of_the_gas's_atoms_at_its_end_e": -2.88, "reaction_energy_eV": {"r²SCAN+rVV10": -5.41, "rev-vdW-DF2": -4.67, "optB88-vdW": -4.19, "spread": "1.22 eV (23%)"}, "vibrations": "calculated", "log10_prefactor_per_second_at_250_C": 13.7, "notes_on_the_results": {"doubts": ["An approximate top stands in for its transition state, so its rate is rough. By r²SCAN+rVV10 at 250 °C its H could return within a second, so its rate holds only if that H is carried off.", "On its path the molecule comes near its periodic image, so the values include that contact."]}}, "log10_rate_of_the_fastest_reaction_per_site_per_second": {"r²SCAN+rVV10": [4.2, 4.2, 4.1], "rev-vdW-DF2": [4.2, 4.2, 4.1], "optB88-vdW": [4.2, 4.2, 4.1], "spread": [0.0, 0.0, 0.0]}, "other_reactions": [{"equation": "Mo(C₆H₆)₂ → Mo(C₆H₆)* + C₆H₆*", "doubts": ["Some of these results are doubtful; see the notes after them."], "r²SCAN+rVV10": {"reaction_energy_eV": -5.5}, "notes_on_the_results": {"doubts": ["One of its bonds parts where no saddle was located, so its saddle is that of another stage.", "On its path the molecule comes near its periodic image, so the values include that contact."]}}], "notes_on_the_results": {"doubts": ["The bound molecule comes within 2.2 Å of its periodic image, so its energy includes that contact.", "The bound molecule has a bond far longer than in the gas (Mo–C, by 82%), so it's only loosely called whole. Its binding, and the barriers that count from it, are those of a molecule that has already opened or partly come apart."]}}, "Si₃N₄": {"cell": "1.16 nm², 105 atoms before the gas, 1×1 k-points and 510 eV", "whole_molecule": {"held_by": "no bond or hydrogen bond, going by distances", "shortest_distances_Å": {"its Mo to the face's H": 2.92}, "bader_charge_of_the_bound_molecule_e": 0.01, "binding_energy_eV": {"r²SCAN+rVV10": -0.83, "rev-vdW-DF2": -0.71, "optB88-vdW": -0.92, "HSE06-D3(BJ)": -0.93, "ωB97M-V": -0.94, "spread": "0.23 eV (28%)"}, "vibrations": "calculated", "desorption": {"log10_prefactor_per_second_at_250_C": 16.7, "log10_rate_constant_per_second": {"r²SCAN+rVV10": [8.2, 9.9, 10.9], "rev-vdW-DF2": [9.6, 11.0, 11.9], "optB88-vdW": [7.1, 8.9, 10.2], "HSE06-D3(BJ)": [7.0, 8.8, 10.1], "ωB97M-V": [6.9, 8.8, 10.1], "spread": [2.7, 2.2, 1.8]}}}, "fastest_reaction_by_r²SCAN+rVV10_at_250_C": {"equation": "Mo(C₆H₆)₂ → Mo(C₆H₆)* + C₆H₆", "doubts": ["Some of these results are doubtful; see the notes after them."], "sort": "loss of its C₆H₆ to the gas", "lengths_at_its_top_Å": {"Mo–C, parting": 4.66, "Mo–N, forming": 2.37}, "reaction_energy_with_the_by_product_in_the_gas_eV": {"r²SCAN+rVV10": 0.9, "rev-vdW-DF2": 0.91, "optB88-vdW": 0.74, "HSE06-D3(BJ)": 0.77, "spread": "0.17 eV (19%)"}, "desorption_barrier_of_the_by_product_eV": {"r²SCAN+rVV10": 0.53, "rev-vdW-DF2": 0.45, "optB88-vdW": 0.62, "HSE06-D3(BJ)": 0.59, "spread": "0.17 eV (32%)"}, "vibrations": "calculated", "log10_prefactor_per_second_at_250_C": 12.5, "notes_on_the_results": {"doubts": ["Its saddle is very loose, or another motion's."]}}, "log10_rate_of_the_fastest_reaction_per_site_per_second": {"r²SCAN+rVV10": [-16.2, -13.2, -11.1], "rev-vdW-DF2": [-17.4, -14.1, -11.9], "optB88-vdW": [-13.3, -10.9, -9.1], "HSE06-D3(BJ)": [-14.0, -11.4, -9.6], "spread": [4.1, 3.2, 2.8]}, "other_reactions": [{"equation": "N–H* + Mo(C₆H₆)₂ → N–Mo(C₆H₆)(C₆H₆·H)*", "doubts": ["Its top is the highest structure on the lowest way through all that DFT's search calculated, and may be no true saddle."], "r²SCAN+rVV10": {"reaction_energy_eV": 0.22}, "notes_on_the_results": {"doubts": ["At 250 °C its product mostly falls back."]}}]}}, "co_reactant_on_the_clean_surface": {"W(110)": {"cell": "1.13 nm², 64 atoms before the gas, 3×3 k-points and 510 eV", "doubts": ["Some of these results are doubtful; see the notes after them."], "whole_molecule": {"held_by": "2 bonds between its H and the face's W", "shortest_distances_Å": {"its H to the face's W": 1.87}, "its_most_stretched_bond": "H–H, by 21%", "bader_charge_of_the_bound_molecule_e": -0.18, "binding_energy_eV": {"r²SCAN+rVV10": -0.57, "rev-vdW-DF2": -0.42, "optB88-vdW": -0.35, "spread": "0.22 eV (39%)"}, "vibrations": "calculated", "desorption": {"log10_prefactor_per_second_at_250_C": 14.7, "log10_rate_constant_per_second": {"r²SCAN+rVV10": [8.5, 9.7, 10.5], "rev-vdW-DF2": [10.3, 11.1, 11.7], "optB88-vdW": [11.1, 11.8, 12.3], "spread": [2.6, 2.1, 1.8]}}}, "fastest_reaction_by_r²SCAN+rVV10_at_250_C": {"equation": "H₂ → H* + H*", "sort": "scission of its H–H bond", "lengths_at_its_top_Å": {"H–H, parting": 1.04}, "bader_charge_of_the_gas's_atoms_at_its_end_e": -0.98, "barrier_eV": {"r²SCAN+rVV10": 0.03, "rev-vdW-DF2": 0.04, "optB88-vdW": 0.05, "spread": "0.02 eV"}, "top_eV": {"r²SCAN+rVV10": -0.55, "rev-vdW-DF2": -0.38, "optB88-vdW": -0.3, "spread": "0.25 eV (45%)"}, "reaction_energy_eV": {"r²SCAN+rVV10": -1.77, "rev-vdW-DF2": -1.44, "optB88-vdW": -1.34, "spread": "0.43 eV (24%)"}, "vibrations": "calculated"}, "log10_rate_of_the_fastest_reaction_per_site_per_second": {"r²SCAN+rVV10": [6.3, 6.2, 6.2], "rev-vdW-DF2": [6.3, 6.2, 6.1], "optB88-vdW": [6.2, 6.2, 6.1], "spread": [0.1, 0.0, 0.1]}, "notes_on_the_results": {"doubts": ["The bound molecule has a bond far longer than in the gas (H–H, by 21%), so it's only loosely called whole."]}}}, "comparison": {"about": "These are calculated steps on ideal slabs, and no forecast of whether or where a film grows, even where the methods agree. A rule that we built on such steps called 22 of 50 published cases of selective deposition rightly (44%), where always saying “no selectivity” gets 25. What follows comes from the same states as the rates above. The precursor's uptake is how often an empty site gains it for at least a second. Where the bound molecule stays that long, every collision is assumed to count, less any that a calculated saddle before that state turns back. Otherwise it's the collisions times the chance of its likeliest reaction that leaves its central atom there. It has a range where a product can fall back or carry that atom off, or where the whole molecule, if it ignored its neighbours, would fill most sites but leaves within a second, as the further step that uses that state up takes a second or no time. Where r²SCAN+rVV10 has a by-product leave within that second, its calculated exit is the further step, and gives no range.", "log10_of_the_precursor's_uptake_on_W(110)_over_that_on_Si₃N₄": {"r²SCAN+rVV10": ["16.8 to 20.4", "14.5 to 17.4", "13.0 to 15.2"], "rev-vdW-DF2": ["18.0 to 21.6", "15.6 to 18.3", "13.9 to 16.0"], "optB88-vdW": ["15.0 to 17.5", "13.1 to 15.0", "11.8 to 13.3"], "spread": [4.1, 3.3, 2.7]}, "at_250_C": "By r²SCAN+rVV10, on W(110) the precursor binds by 5.2 eV and stays, and is assumed to be taken up at every collision, which is an upper limit, as any barrier on its way in is left out. On W(110) its bound state already has a bond far longer than in the gas, and so is partly reacted. On Si₃N₄ the precursor is taken up by reacting (Mo(C₆H₆)₂ → Mo(C₆H₆)* + C₆H₆), at under 10^-10 s⁻¹. On Si₃N₄ that reaction may have an easier way than the one that is given, so the rate may be too low. Its calculated uptake is at least tenfold faster on W(110) by all 3 methods."}, "run_times": {"about": "Measured hours of all the calculations that this pair draws on, most of which other records share. A card is a GPU.", "programs": ["dft", "dft", "PET-MAD-S 1.6.0", "simple-dftd3 1.7"], "r²SCAN+rVV10": {"core_hours": 1119.89, "card_hours": 0.58}, "rev-vdW-DF2": {"core_hours": 46.79}, "optB88-vdW": {"core_hours": 53.51}, "HSE06-D3(BJ)": {"core_hours": 67.92, "card_hours": 0.07}, "ωB97M-V": {"core_hours": 39.66, "card_hours": 0.11}, "searches, and other runs": {"core_hours": 300.73, "card_hours": 0.31}}}